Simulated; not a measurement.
{"formula": "FeF3", "space_group": "Cmcm", "property": "effective masses", "method": {"name": "r²SCAN+U without spin–orbit coupling or phonons, as the bare bands' conductivity masses, averaged over each edge's carriers at 300 K", "program": "The DFT code and BoltzTraP2 26.3.1"}, "notes": ["A carrier's mass is the harmonic mean over directions.", "The distance to the next band is the least at one k-point, among the states within 0.1 eV of the edge.", "The moments are held in their order, which a real crystal may have lost at 300 K. Another order, even of nearly the same energy, can halve or double a heavy mass.", "Values are capped at 50 mₑ. A heavier mass is only rough, and the interpolation's noise can make it far too light.", "These masses can depend strongly on the U, and with the same U two codes differed by a quarter in one of our tests. Real carriers in such a crystal may hop as small polarons, which are left out.", "The remaining notes are on the crystal's structure and ground state.", "In our tests on five chlorides and bromides, the gap in r²SCAN with a U was up to 1.5 eV too narrow. We have tested no fluoride, whose gap may be several eV too narrow.", "r²SCAN+U can choose the wrong magnetic order, or give one to a crystal that really has none."], "caution": "Some of these results are doubtful; see the notes after them.", "values": {"electron_mass_mₑ": "over 50", "electron_masses_by_direction_mₑ": {"along a": "over 50", "along b": "over 50", "along c": "over 50"}, "electron_density_of_states_mass_mₑ": 33, "effective_density_of_conduction_states_at_300_K_per_cm3": 4.7e+21, "distance_to_the_next_conduction_band_of_its_spin_eV": 0.0, "hole_mass_mₑ": 6.9, "hole_masses_by_direction_mₑ": {"along b": 3.5, "along c": 10, "along a": 22}, "hole_density_of_states_mass_mₑ": 9.2, "effective_density_of_valence_states_at_300_K_per_cm3": 7e+20, "distance_to_the_next_valence_band_of_its_spin_eV": 0.0}, "structure": {"cell": {"a": 7.43, "b": 12.749, "c": 7.531}, "sites": [["Fe", "4a", 0, 0, 0], ["Fe", "8d", 0.25, 0.25, 0], ["F", "4c", 0, 0.0346, 0.25], ["F", "8f", 0, 0.2835, 0.0417], ["F", "8g", 0.2181, 0.7218, 0.25], ["F", "16h", 0.1836, 0.105, 0.5399]], "relaxed_in": "r²SCAN+U (U = 2.5 eV on Fe)", "starting_structure": "a calculated one from the Materials Project"}, "ground_state": {"method": "r²SCAN+U", "program": "dft", "energy_above_hull_meV_per_atom": 16, "magnetic_order": "antiferromagnetic"}, "notes_on_the_results": {"notes": ["Electrons: 160 mₑ along a, 250 along b and 430 along c, with a harmonic mean of 240. Their density-of-states mass, with all bands and valleys, is 32.9 mₑ. Two bands of one spin meet at the edge, to within 5 meV.", "Two bands of one spin meet at the valence top, to within 5 meV.", "The magnetic cell is twice as large as the crystal's primitive cell. That folds the bands, so the next band can be the same one, brought from another wavevector.", "The remaining notes are on the crystal's structure and ground state.", "The crystal lies 16 meV per atom above another structure of this formula, a measured one (COD 1000476) in space group R-3c.", "A non-collinear magnetic order, of which none was calculated, is likely to be lower."], "on_the_method": {"known_error": "We have no test on magnets or on bands as narrow as its electrons' and holes', whose masses depend strongly on the functional and the U, and whose real carriers often hop as small polarons."}}, "run_times": {"this_property": ["r²SCAN+U single point with band energies, 8 runs (48 atoms, 75 k-points, spin-polarised): from 80 s (bands at 24 k-points) to 20 min (bands at 160 k-points) on 16 vCPUs (Intel Xeon), summing to 52 min.", "BoltzTraP2, band interpolation and Boltzmann transport (48 atoms, 52 bands, 130 irreducible k-points): 13 s on 4 vCPUs (AMD EPYC).", "Together these used 14 vCPU-hours."]}}